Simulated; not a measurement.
{"formula": "CsPbCdCl5", "space_group": "C2/c", "property": "Bader charges", "method": {"name": "r²SCAN+rVV10, with Bader's analysis of the density", "program": "our DFT code", "known_error": "In our tests on over 100 crystals, our DFT code's and VASP's mean charges of an element differed by 0.01 e in the median, and by about 0.3 e at most, in perchlorates, where our DFT code's match a calculation with all the electrons."}, "notes": ["A Bader charge is not an oxidation state: in a salt it's usually smaller, and in an alloy it also counts how the atoms share the space.", "Our own script averages the atoms' charges, and gives any maximum of the density on a bond between two like atoms of a non-metal or metalloid to those atoms.", "The values leave out spin–orbit coupling.", "The remaining notes are on the crystal's structure and ground state.", "Without spin–orbit coupling, the gap in r²SCAN+rVV10 of a halide of Tl or Pb is typically about 10% too narrow.", "With spin–orbit coupling a gap in r²SCAN+rVV10 is usually too narrow, so it needn't be nearer the real one than the gap without."], "values": {"mean_charges_e": {"Cs": 0.88, "Pb": 1.35, "Cd": 1.18, "Cl": -0.68}, "mean_basin_volumes_Å3": {"Cs": 38.9, "Pb": 24.5, "Cd": 20.4, "Cl": 36.2}}, "structure": {"cell": {"a": 9.215, "b": 12.842, "c": 10.023, "beta": 112.38}, "sites": [["Cs", "4e", 0, 0.3528, 0.25], ["Pb", "4a", 0, 0, 0], ["Cd", "4e", 0, 0.6859, 0.25], ["Cl", "4e", 0, 0.0927, 0.25], ["Cl", "8f", 0.1139, 0.2084, 0.6085], ["Cl", "8f", 0.1806, 0.4255, 0.9483]], "relaxed_in": "r²SCAN+rVV10", "starting_structure": "a calculated one from the Alexandria database"}, "ground_state": {"method": "r²SCAN+rVV10", "program": "our DFT code", "energy_above_hull_meV_per_atom": 95, "magnetic_order": "none"}, "notes_on_the_results": {"notes": ["The basins leave out 3% of the cell, where the density is under 0.001 electrons per bohr³."]}, "run_times": {"this_property": ["Our DFT code, r²SCAN+rVV10 single point with Bader charges (16 atoms, 84 k-points): 27 s on 16 vCPUs (Intel Xeon)."]}}